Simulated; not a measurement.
{"formula": "Y2MgSb4", "space_group": "P-4m2", "property": "relaxed structure and formation energy", "method": {"name": "r²SCAN+rVV10", "program": "dft"}, "notes": ["A learned potential took the relaxation's first steps, and DFT finished it. No distortion of lower symmetry was looked for, except any that an order of spins or orbitals brings, so the crystal may be unstable against one.", "The values with spin–orbit coupling rest on a further run, with no atom moved. All the others leave it out.", "The hull is built from a list of measured and predicted phases of these elements, in the same method. Most of those were relaxed by a learned potential and then loosely by DFT, which in a few left the potential's cell as it was.", "In our tests the cohesive energies of 22 transition metals missed by 0.4 eV per atom on average, and a compound carries its elements' errors in proportion.", "The states at the Fermi level are averaged over about 0.1 eV.", "A label such as Sb1 counts that element's sites, in the structure's order.", "The formation energy is relative to hcp Y (ferromagnetic in r²SCAN+rVV10, unlike the real metal; the moments lower that metal by about 40 meV per Y atom), hcp Mg and rhombohedral Sb.", "Our list of phases has no other structure of this formula, so none was compared."], "structure": {"cell": {"a": 4.199, "c": 11.112}, "sites": [["Y", "2g", 0, 0.5, 0.2749], ["Mg", "1a", 0, 0, 0], ["Sb", "1c", 0.5, 0.5, 0.5], ["Sb", "1d", 0, 0, 0.5], ["Sb", "2g", 0, 0.5, 0.8272]], "relaxed_in": "r²SCAN+rVV10", "before_relaxation": {"source": "a calculated one from the Alexandria database", "space_group": "P-4m2", "cell": {"a": 4.236, "c": 11.162}, "sites": [["Y", "2g", 0, 0.5, 0.2751], ["Mg", "1a", 0, 0, 0], ["Sb", "1c", 0.5, 0.5, 0.5], ["Sb", "1d", 0, 0, 0.5], ["Sb", "2g", 0, 0.5, 0.8254]]}}, "values": {"formation_energy_eV_per_atom": -0.853, "energy_above_hull_meV_per_atom": 67, "cohesive_energy_eV_per_atom": 3.95, "band_gap_eV": 0.0, "states_at_fermi_level_per_eV_per_atom": 0.25, "unenhanced_sommerfeld_coefficient_mJ_per_K2_per_mol_of_atoms": 0.6, "density_g_per_cm3": 5.84, "volume_Å3_per_atom": 27.99, "magnetic_order": "none", "formation_energy_with_spin_orbit_eV_per_atom": -0.855, "band_gap_with_spin_orbit_eV": 0.0, "states_at_fermi_level_with_spin_orbit_per_eV_per_atom": 0.25, "dimensions_of_bonding": 3, "is_polar": false, "nearest_neighbours_Å": {"Mg–Sb": 2.84, "Sb–Sb": 2.97, "Y–Sb": 3.18}, "neighbours": {"Y": "8 Sb (4 at 3.18 and 4 at 3.27 Å) and 2 Mg at 3.71 Å", "Mg": "4 Sb at 2.84 Å and 4 Y at 3.71 Å", "Sb1": "4 Sb at 2.97 Å and 4 Y at 3.27 Å", "Sb2": "4 Sb at 2.97 Å and 4 Y at 3.27 Å", "Sb3": "2 Mg at 2.84 Å (95° apart) and 4 Y at 3.18 Å"}, "lowest_mixture_of_other_formulas": [{"formula": "YSb", "space_group": "Fm-3m", "share_of_atoms": 0.571, "formation_energy_eV_per_atom": -1.405, "structure_is_from": "the Materials Project"}, {"formula": "Mg3Sb2", "space_group": "Ia-3", "share_of_atoms": 0.238, "formation_energy_eV_per_atom": -0.492, "structure_is_from": "the Materials Project"}, {"formula": "Sb", "share_of_atoms": 0.191}], "energy_above_that_mixture_meV_per_atom": 67}, "notes_on_the_results": {"notes": ["The Mg₃Sb₂ in the mixture lies 7 meV per atom below its usual form, which is in space group P-3m1 (COD 1539534).", "No moments survive from a start with parallel spins.", "It has no gap, as the valence and conduction bands overlap, by at least 0.29 eV.", "With spin–orbit coupling it has no gap, as the valence and conduction bands overlap by at least 0.42 eV. Without it there is none, as they overlap by at least 0.29 eV. The two overlaps come from different k-points, so a change in them needn't all be the coupling's."], "on_the_method": {"known_error": "On compounds with a large volume per atom in our tests, it missed measured formation enthalpies by 0.06 eV per atom and volumes by 1.7% on average. Its competing phases and elements may have used any of our builds. Put on one zero, their energies agreed within 0.13 meV per atom in nine of ten, but about one magnetic run in fifty ended in another state."}}, "run_times": {"relaxation_and_ground_state": ["The learned potential PET-MAD, first guess at the structure, which DFT may not use (7 atoms): 14 s on 4 vCPUs (AMD EPYC).", "r²SCAN+rVV10 single point, 4 runs (7 atoms): from 9 s (196 k-points, light settings) to 17 s (432 k-points) on 4 vCPUs (AMD EPYC), summing to 54 s.", "r²SCAN+rVV10 relaxation (7 atoms, 196 k-points, 5 steps): 8 s on 16 vCPUs (AMD EPYC).", "r²SCAN+rVV10 single point with band energies, 2 runs (7 atoms, 256 k-points): 9 s (bands at 121 k-points) and 13 s (bands at 356 k-points) on 16 vCPUs (AMD EPYC).", "r²SCAN+rVV10 single point with band energies, 2 runs (7 atoms, 256 k-points): 18 s (bands at 30 k-points) and 19 s (bands at 48 k-points) on 4 vCPUs (AMD EPYC).", "r²SCAN+rVV10 single point with density of states (7 atoms, 147 k-points, 1,176-point k-mesh for the density of states): 9 s on 16 vCPUs (AMD EPYC).", "r²SCAN+rVV10+SOC single point with density of states (7 atoms, 147 k-points, 1,176-point k-mesh for the density of states): 21 s on 16 vCPUs (AMD EPYC).", "r²SCAN+rVV10+SOC single point with band energies (7 atoms, 147 k-points, bands at 12 k-points): 9 s on 16 vCPUs (AMD EPYC).", "Together these used 25 vCPU-minutes."]}}